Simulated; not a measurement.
{"formula": "YPtAl11", "space_group": "C2/m", "property": "optical response and colour of a metal", "method": {"name": "r²SCAN", "program": "dft", "known_error": "In our tests on 21 metals, its reflectance near 633 nm missed the measured one by 4 percentage points in the median, but by 19 to 28 in copper, TiN and AuAl₂, and in an earlier test by 38 in VN."}, "notes": ["The spectrum is that of independent particles, without local fields or spin–orbit coupling. The free electrons' damping isn't calculated, but taken as 0.1 eV. The transitions between bands are smeared by 0.1 eV, and their lifetimes, which would smooth peaks and dips, are left out.", "A reflectance is a flat surface's at normal incidence, and the colour is that of its mirror reflection in daylight. They and ε are means over polarisations. The film is free-standing and has that mean ε, and the sunlight is AM1.5G. The sphere is far smaller than the wavelength, and a value for a range is a mean over photon energy.", "The lowest plasmon is taken as the first energy at which ε₁ rises through zero with an ε₂ under 2, or under 5 if that zero is sharp. The strongest peak of energy loss can lie far higher. Over 8 eV ε₁ often grazes zero, so the plasmon can be many eV wide, and another zero could have counted. Its energy hasn't been tested against measurement."], "values": {"unscreened_plasma_energy_of_free_electrons_eV": 5.93, "least_unscreened_plasma_energy_over_polarisations_eV": 4.86, "polarisation_of_plasmon_and_onset": "in the direction in which the crystal conducts best", "lowest_plasmon_eV": 15.95, "interband_onset_eV": null, "reflectance_percent": {"450 nm": 74, "550 nm": 76, "633 nm": 78, "650 nm": 78}, "permittivity_at_633_nm": {"ε1": -27, "ε2": 29}, "interband_ε2": {"0.5 eV": 184, "0.75 eV": 112, "1 eV": 77, "1.25 eV": 60, "1.5 eV": 47, "2 eV": 28, "3 eV": 15, "5 eV": 4.6}, "plasmonic_quality_−ε1/ε2_at_633_nm": 0.91, "colour_CIELAB": {"L*": 90, "a*": 1, "b*": 1, "C*": 2}, "sunlight_absorbed_by_an_opaque_piece_percent": 21, "daylight_through_a_10_nm_film_percent": 13, "width_of_hyperbolic_range_eV": 0.0, "absorption_of_a_small_sphere_in_water_um2_per_um3": {"400 to 700 nm": 7.8, "700 to 1350 nm": 1.8}, "mean_interband_ε2_from_800_to_2500_nm": 88}, "structure": {"cell": {"a": 5.174, "b": 12.655, "c": 7.127, "beta": 109.95}, "sites": [["Y", "2a", 0, 0, 0], ["Pt", "2d", 0, 0.5, 0.5], ["Al", "2c", 0, 0, 0.5], ["Al", "4e", 0.25, 0.25, 0], ["Al", "8j", 0.108, 0.3915, 0.2221], ["Al", "8j", 0.172, 0.1764, 0.3552]], "relaxed_in": "r²SCAN", "starting_structure": "a guess, made by putting other elements into a known structure and scaling its cell"}, "ground_state": {"method": "r²SCAN", "program": "dft", "energy_above_hull_meV_per_atom": 109, "magnetic_order": "none"}, "notes_on_the_results": {"notes": ["The free electrons' plasma energy is 5.93 eV (6.9 at 33° from c, 5.9 at 13° from a and 4.9 along b). The plasmon is given for light polarised in the direction in which the crystal conducts best. With the transitions between bands, the lowest plasmon lies at 15.95 eV, where that polarisation's ε₁ rises through zero and ε₂, with the free electrons' part, is 0.24.", "For light polarised in the direction in which the crystal conducts best, the ε₂ of the transitions between bands is already over 1 at 0.3 eV, the lowest energy that is looked at, so no onset is given. A clear window, in which it stays under 1 just above the plasmon, is looked for only where the plasmon lies under 5 eV.", "At 633 nm, depending on the polarisation, the reflectance runs from 74 to 81%, a contrast of 7 points.", "The absorption of a small sphere of it in water has no strong, clear peak between 0.5 and 5 eV, but rises to 66 μm² per μm³ by 5 eV. The sphere's plasmon needs ε₁ near −3.5 and a small ε₂."]}, "run_times": {"this_property": ["r²SCAN single point with independent-particle optics (13 atoms, 324 k-points, 110 bands, k·p interpolation between the k-points): 59 s on 16 vCPUs (AMD EPYC)."]}}